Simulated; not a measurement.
{"formula": "EuAgIn", "space_group": "Imm2", "property": "relaxed structure and formation energy", "method": {"name": "r²SCAN", "program": "dft", "known_error": "On alloys and other crystals with few anions or none in our tests, it missed measured formation enthalpies by 0.05 eV per atom and volumes by 1.5% on average. Its competing phases and elements may have used any of our builds. Put on one zero, their energies agreed within 0.13 meV per atom in nine of ten, but about one magnetic run in fifty ended in another state."}, "notes": ["A learned potential took the relaxation's first steps, and DFT finished it. No distortion of lower symmetry was looked for, except any that an order of spins or orbitals brings, so the crystal may be unstable against one.", "The hull is built from a list of measured and predicted phases of these elements, in the same method. Most of those were relaxed by a learned potential and then loosely by DFT, which in a few left the potential's cell as it was.", "In our tests the cohesive energies of 22 transition metals missed by 0.4 eV per atom on average, and a compound carries its elements' errors in proportion.", "The states at the Fermi level are averaged over about 0.1 eV.", "A label such as Eu1 counts that element's sites, in the structure's order.", "The formation energy is relative to distorted bcc Eu (antiferromagnetic in r²SCAN), fcc Ag and tetragonal In.", "r²SCAN puts Eu's filled 4f levels too high, which narrows the gap of a compound of divalent Eu or closes it, and its volume can be 5% too small.", "r²SCAN can choose the wrong magnetic order in a metal."], "structure": {"cell": {"a": 4.909, "b": 7.75, "c": 8.244}, "sites": [["Eu", "2a", 0, 0, 0], ["Eu", "2b", 0, 0.5, 0.0955], ["Ag", "4d", 0, 0.2006, 0.3822], ["In", "4d", 0, 0.3072, 0.7116]], "relaxed_in": "r²SCAN", "before_relaxation": {"source": "a calculated one from the Open Quantum Materials Database", "space_group": "Imm2", "cell": {"a": 4.928, "b": 7.707, "c": 8.263}, "sites": [["Eu", "2a", 0, 0, 0], ["Eu", "2b", 0, 0.5, 0.093], ["Ag", "4d", 0, 0.2018, 0.3804], ["In", "4d", 0, 0.3051, 0.7107]]}}, "values": {"formation_energy_eV_per_atom": -0.474, "energy_above_hull_meV_per_atom": 0, "cohesive_energy_eV_per_atom": 2.96, "band_gap_eV": 0.0, "states_at_fermi_level_per_eV_per_atom": 0.72, "unenhanced_sommerfeld_coefficient_mJ_per_K2_per_mol_of_atoms": 1.7, "density_g_per_cm3": 7.93, "volume_Å3_per_atom": 26.14, "magnetic_order": "antiferromagnetic", "kind_of_order_is_decided_in_this_method": true, "net_moment_μB_per_formula_unit": 0.0, "dimensions_of_bonding": 3, "is_polar": true, "nearest_neighbours_Å": {"Ag–In": 2.83, "Eu–Ag": 3.31, "Eu–In": 3.36}, "neighbours": {"Eu1": "6 In (4 at 3.36 and 2 at 3.37 Å), 6 Ag at 3.51 Å and 2 Eu at 3.95 Å", "Eu2": "6 Ag (2 at 3.31 and 4 at 3.40 Å), 6 In (2 at 3.50 and 4 at 3.55 Å) and 2 Eu at 3.95 Å", "Ag": "3 In (2 at 2.83 and 1 at 2.84 Å), 1 Ag at 3.11 Å and 6 Eu (1 at 3.31, 2 at 3.40 and 3 at 3.51 Å)", "In": "3 Ag (2 at 2.83 and 1 at 2.84 Å), 1 In at 2.99 Å and 6 Eu at 3.36 to 3.55 Å"}, "lowest_mixture_of_other_formulas": [{"formula": "EuAg2", "space_group": "Imma", "share_of_atoms": 0.5, "formation_energy_eV_per_atom": -0.3, "structure_is_from": "the Materials Project"}, {"formula": "EuIn2", "space_group": "P6_3/mmc", "share_of_atoms": 0.5, "formation_energy_eV_per_atom": -0.647, "structure_is_from": "the Materials Project"}], "energy_above_that_mixture_meV_per_atom": -1}, "notes_on_the_results": {"notes": ["Another structure of this formula, one built by analogy with a form of EuAuIn, in space group Pnma, lies 16 meV per atom above the crystal.", "The relaxed crystal is itself among the listed phases, one from our own calculations."]}, "run_times": {"relaxation_and_ground_state": ["The learned potential PET-OMat, first guess at the structure, which DFT may not use (6 atoms): 12 s on 4 vCPUs (AMD EPYC).", "r²SCAN single point, 4 runs (6 atoms, spin-polarised): from 21 s (256 k-points, light settings) to 53 s (576 k-points) on 4 vCPUs (Intel Xeon), summing to 2.0 min.", "r²SCAN single point, 8 runs (12 atoms, spin-polarised): from 15 s to 44 s (both of those: 128 k-points, light settings) on 16 vCPUs (Intel Xeon), summing to 3.6 min.", "r²SCAN relaxation (6 atoms, 256 k-points, spin-polarised, 6 steps): 40 s on 16 vCPUs (Intel Xeon).", "r²SCAN single point with band energies (12 atoms, 288 k-points, bands at 145 k-points, spin-polarised): 81 s on 16 vCPUs (Intel Xeon).", "Together these used 99 vCPU-minutes."]}}